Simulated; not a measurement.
{"title": "HCl adding across the Hf–O back bond of (*O)₂HfF₂, on α-cristobalite SiO₂(101) with 4.9 single silanols per nm² (after 1 HF)", "sort": "addition across a back bond", "process": "chemical etching, by neutral molecules or atoms in a vacuum, with no ions, light or solvent", "equation": "(*O)₂HfF₂ + HCl(g) → (*O)HfClF₂···*OH", "notation": "A star marks an atom that is bound to the rest of the solid, a dot a dangling bond, and (g) one molecule or atom in the gas.", "surface": "α-cristobalite SiO₂(101) with 4.9 single silanols per nm². Hf took the place of the reacting Si atom. On the reacting Hf atom, F took the place of OH. The surface had already been through (*O)₃HfF + HF(g) → (*O)₂HfF₂···*OH. Each earlier step gave the lowest such product that a search found, whatever its barrier. The reacting atom also has a dative bond to *OH, which the step's equation leaves out.", "molecules": ["HCl, hydrogen chloride"], "series": [{"series": "A molecule breaks one of a surface atom's bonds (the proton's relay: none; the surface: α-cristobalite SiO₂(101) with 4.9 single silanols per nm²; the site: 1; the bond: to *O (a back bond); the atom's end groups: F₂; the atom's bonds to the solid: 2; the earlier steps: 1 × HF; the reacting element: Hf)", "what_changes": "the etchant", "here": "HCl"}, {"series": "A molecule breaks one of a surface atom's bonds (the etchant: HCl; the proton's relay: none; the surface: α-cristobalite SiO₂(101) with 4.9 single silanols per nm²; the site: 1; the bond: to *O (a back bond); the atom's end groups: F₂; the atom's bonds to the solid: 2; the earlier steps: 1 × HF)", "what_changes": "the reacting element", "here": "Hf"}, {"series": "A molecule breaks one of a surface atom's bonds (the etchant: HCl; the proton's relay: none; the surface: α-cristobalite SiO₂(101) with 4.9 single silanols per nm²; the site: 1; the atom's end groups at first: F; the reacting element: Hf; the kind of bond: one to the solid; the earlier steps' gas: HF)", "what_changes": "the number of earlier steps on that atom", "here": "1, (*O)₂HfF₂, bond to *O (a back bond)"}], "method": {"slab": "The slab was cut from the bulk crystal, with two sheets of tetrahedra. Its lowest layers are held at the bulk's places, and their cut bonds are capped with H. Its top was annealed with the learned potential PET-MAD-S 1.6, and r²SCAN+rVV10 then chose among several forms. For this record DFT relaxed all but the 40 held atoms of the slab's 113 (HfSi₃₁H₁₆O₆₃F₂), in a periodic cell of 12.86 by 12.86 Å at 99° (1.63 nm²) that is 22.5 Å high. The cell's sides and the held atoms' places were set beforehand, with our DFT code, another plane-wave PAW code.", "dft": "Plane-wave PAW DFT in VASP 6.6.1, with a cutoff of 500 eV, the Γ point alone, Gaussian smearing of 0.01 eV and a dipole correction. Each gas is one molecule in a box, at the same cutoff. The PAW datasets are VASP's Cl_h, F_GW_new, H_GW, Hf_sv_GW, O_GW_new and Si, whose projectors are applied in real space on slabs. Structures were converged on r²SCAN+rVV10's own forces, to 0.03 eV/Å unless a doubt says otherwise, by our optimiser, in which a learned potential only chooses the next point. Each energy is then a single point from a fresh start, with its total moment held at a whole number. Where a closed shell on a slab had orbitals that polarise easily, or a narrow gap, a start with opposed moments was tried too, and a triplet if that won, if the gap was narrow or, in r²SCAN+rVV10, if one atom had filled and empty levels close together. A molecule with a small gap was tried at other total moments. Other methods began from r²SCAN+rVV10's moments, and on a slab kept an open shell's total. The lowest state is given, and that search can miss a lower one. The values in HSE06-D3(BJ), rev-vdW-DF2 and RPBE are such single points on r²SCAN+rVV10's structures, and not those methods' own minima or saddles. RPBE has no dispersion term, so can put a state that dispersion binds, as it does a large adsorbed molecule, far too high. Short launches in RPBE start each run, seed its spins, and print the charges of r²SCAN+rVV10's orbitals, which they then hold still. Their energies and forces, of which VASP can warn, aren't used. HSE06's exact exchange is on VASP's coarser grid (PRECFOCK = Fast), which by an estimate puts about 1% of such cases off by 0.02 to 0.05 eV, or over 10% of a small value.", "search": "Paths were searched with the potential PET-MAD (PET-MAD-S 1.6, learned from r²SCAN without spin), with D3(BJ) added. From 2 choices of reacting atoms it relaxed 173 poses with the bonds half made, tried to climb from 23 of them to saddles, and drove the bonds from 16 other starts, and found 38 paths, repeats included. 5 of the lowest paths were then tried in DFT. The record gives one that runs downhill from the gas if there is one, and otherwise the lowest, preferring those without side reactions. Each saddle has a negative curvature in DFT, and was followed down on both sides. A lower path, or another reaction altogether, may exist. Any barrier between the gas and the path's start wasn't searched for in DFT. Beside those counts, a second search from 34 new starts, with another learned potential, offered DFT two further paths. The path that is given came from it. The lowest product was also sought by a second search, from new starts.", "zero_point_terms": "They are harmonic, from the vibrations of 10 atoms at and around the reacting bonds, with all the others held. DFT's are from central differences of 0.03 Å, which soften the turning of an X–H, so that a free H₂'s or HF's reads up to about 200i cm⁻¹. "}, "known_errors": ["Where 17 saddles from the same search were set against experiments, mostly for small molecules on silicon and metals, r²SCAN+rVV10's energy from the gas was off by 0.38 eV on average (70% of their mean size), and too low in 16. Against seven measured activation energies of eliminations from silanes, halodisilanes and germanes in the gas, r²SCAN+rVV10 with zero-point terms was off by 0.18 eV on average (8%), and missed our mark on the changes between like reactions (0.28 eV off, or about 100% of their mean size). On those molecules ωB97M-V (7%) and CCSD(T) (5%) met our marks. The highest step of one atom's removal didn't predict the measured activation energies of eight whole etches of Si and SiO₂, and missed our mark. Three of those, all by halogens or their atoms, had a stage for which no path to a stable product was found, and the other five were off by 0.8 eV on average (about 80%). These checks, and any counts of repeated searches, are from calculations in our DFT code, another code. The quickest 26 of 28 steps that were searched afresh in both codes had the same sort of outcome, though in one a search found only a part of the path. Their r²SCAN+rVV10 barriers and other energies differed by a mean 0.018 eV (under 2%), and by at most 0.05 eV but for two reaction energies (0.13 and 0.28 eV), whose searches probably found different products. The other 2 weren't compared.", "In a random 44 steps with a whole barrier, a harder search from another seed moved that by a mean 0.04 eV (3%), and lowered no highest saddle by over 0.05 eV, but in two it found only a barrier 0.3 or 0.5 eV (5 or 48%) higher. Of eight with a partial or stray path, it lowered one by 1.05 eV (75% of those barriers' mean). Of 11 with no barrier, it gave a saddle in one. ", "Energies are electronic ones, extrapolated to no smearing, with no zero-point, thermal or entropy terms and no spin–orbit coupling. They hold for this slab and coverage, and the slab's size wasn't varied for this case.", "A surface that earlier steps prepared may not be in its lowest form. "], "reacting_bonds": {"mechanism_searched": "The reacting Hf atom gains Cl, and its O gains H. The learned potential found no product in which those two stay apart, so they may keep a dative bond (···).", "site_and_mechanism": "directly", "bonds_to_form": ["Hf81–Cl114", "O85–H115"], "bonds_to_break": ["Cl114–H115"], "bonds_free_to_break_or_stay": ["Hf81–O85"]}, "outcome": "One saddle was found on the path.", "values": [{"quantity": "barrier", "definition": "The energy of the saddle less that of the adsorbed complex. The path itself starts 0.05 eV above the latter, and no barrier between those two was calculated.", "eV": {"r²SCAN+rVV10": 0.18, "HSE06-D3(BJ)": 0.2, "rev-vdW-DF2": 0.19, "RPBE": 0.22}, "agreement": "The slab's 3 methods with dispersion span 0.02 eV, or 11% of r²SCAN+rVV10's value.", "zero_point_term_to_add_eV": {"r²SCAN+rVV10": -0.06}}, {"quantity": "saddle's energy from the gas", "definition": "The energy of the saddle less that of the reactants apart. It's negative where the saddle lies below the gas's level.", "eV": {"r²SCAN+rVV10": -0.27, "HSE06-D3(BJ)": -0.17, "rev-vdW-DF2": -0.19, "RPBE": 0.26}, "agreement": "The slab's 3 methods with dispersion agree on the sign, and span 0.10 eV, or 37% of r²SCAN+rVV10's value. RPBE, without dispersion, has the opposite sign to r²SCAN+rVV10.", "zero_point_term_to_add_eV": {"r²SCAN+rVV10": 0.0}}, {"quantity": "reverse barrier", "definition": "The energy of the saddle less that of the path's end.", "eV": {"r²SCAN+rVV10": 0.33, "HSE06-D3(BJ)": 0.38, "rev-vdW-DF2": 0.26, "RPBE": 0.32}, "agreement": "The slab's 3 methods with dispersion span 0.12 eV, or 36% of r²SCAN+rVV10's value.", "zero_point_term_to_add_eV": {"r²SCAN+rVV10": -0.13}}, {"quantity": "largest rise", "definition": "Each method's own largest rise from one state to a later one, between the reactants and the products, among the states that it calculated. In r²SCAN+rVV10 it's from the adsorbed complex to the saddle.", "eV": {"r²SCAN+rVV10": 0.18, "HSE06-D3(BJ)": 0.2, "rev-vdW-DF2": 0.19, "RPBE": 0.26}, "agreement": "The slab's 3 methods with dispersion span 0.02 eV, or 11% of r²SCAN+rVV10's value.", "zero_point_term_to_add_eV": {"r²SCAN+rVV10": -0.06}}, {"quantity": "adsorption energy", "definition": "The energy of the adsorbed complex less that of the reactants apart. It's negative where the gas binds, before it reacts. Only places near the reacting sites were searched.", "eV": {"r²SCAN+rVV10": -0.46, "HSE06-D3(BJ)": -0.38, "rev-vdW-DF2": -0.38, "RPBE": 0.05}, "agreement": "The slab's 3 methods with dispersion agree on the sign, and span 0.08 eV, or 17% of r²SCAN+rVV10's value. RPBE, without dispersion, has the opposite sign to r²SCAN+rVV10.", "zero_point_term_to_add_eV": {"r²SCAN+rVV10": 0.06}}, {"quantity": "reaction energy", "definition": "The energy of the path's end less that of the reactants apart. It's negative where the step releases energy. The product is the minimum in which this path ends, and may not be the lowest.", "eV": {"r²SCAN+rVV10": -0.61, "HSE06-D3(BJ)": -0.55, "rev-vdW-DF2": -0.45, "RPBE": -0.05}, "agreement": "The slab's 3 methods with dispersion agree on the sign, and span 0.16 eV, or 26% of r²SCAN+rVV10's value. RPBE, without dispersion, has the same sign as r²SCAN+rVV10.", "zero_point_term_to_add_eV": {"r²SCAN+rVV10": 0.13}}, {"quantity": "reaction energy to the lowest product found", "definition": "The same equation's energy, to the lowest product of a separate search over sites and conformers, which a learned potential proposed and DFT relaxed. No path to that product was calculated. This case's series take this value. Its route or site: directly. In it O78 is bonded to H115, Si54 and Hf81; Hf81 is bonded to F111, F112, O85, O78, O57 and Cl114; Cl114 is bonded to Hf81; H115 is bonded to O78.", "eV": {"r²SCAN+rVV10": -0.74, "HSE06-D3(BJ)": -0.65, "rev-vdW-DF2": -0.59, "RPBE": -0.16}, "agreement": "The slab's 3 methods with dispersion agree on the sign, and span 0.15 eV, or 20% of r²SCAN+rVV10's value. RPBE, without dispersion, has the same sign as r²SCAN+rVV10."}], "rate_constants": {"about": "log₁₀ of rates in s⁻¹ over one saddle at one site, by harmonic transition-state theory. Each takes its method's energies, and r²SCAN+rVV10's quantum vibrations of the atoms that the zero-point terms cover, with those under 50 cm⁻¹ raised to that. The spread is that of the methods with dispersion. It isn't the whole error, since tunnelling, other paths, anharmonic motion and the other atoms' entropy are left out. None is given where a barrier is too low for the theory, or from a molecule that the method binds by under 3kT. They haven't been checked against measurements, and aren't rates of growth or etching.", "tables": [{"of": "From the gas over the saddle. It's for a free site and an ideal gas at 1 Torr, and holds while adsorbed molecules mostly desorb again. None is given where they would mostly fill the site.", "rates": [{"celsius": 250, "log10_per_second": {"r²SCAN+rVV10": null, "HSE06-D3(BJ)": 4.3, "rev-vdW-DF2": 4.4, "RPBE": 0.1}}, {"celsius": 600, "log10_per_second": {"r²SCAN+rVV10": 4.3, "HSE06-D3(BJ)": 3.7, "rev-vdW-DF2": 3.8, "RPBE": 1.2}, "spread_in_decades": 0.6}]}, {"of": "From the adsorbed complex over the saddle. The molecule can desorb instead, so this doesn't rank gases by how readily they react.", "rates": [{"celsius": 25, "log10_per_second": {"r²SCAN+rVV10": 10.3, "HSE06-D3(BJ)": 10.0, "rev-vdW-DF2": 10.1, "RPBE": null}, "spread_in_decades": 0.3}, {"celsius": 250, "log10_per_second": {"r²SCAN+rVV10": 11.2, "HSE06-D3(BJ)": 11.0, "rev-vdW-DF2": 11.1, "RPBE": null}, "spread_in_decades": 0.2}, {"celsius": 600, "log10_per_second": {"r²SCAN+rVV10": 11.7, "HSE06-D3(BJ)": 11.6, "rev-vdW-DF2": 11.6, "RPBE": null}, "spread_in_decades": 0.1}]}, {"of": "Backwards from the path's end over the saddle.", "rates": [{"celsius": 25, "log10_per_second": {"r²SCAN+rVV10": 9.1, "HSE06-D3(BJ)": 8.4, "rev-vdW-DF2": 10.3, "RPBE": 9.4}, "spread_in_decades": 1.9}, {"celsius": 250, "log10_per_second": {"r²SCAN+rVV10": 10.7, "HSE06-D3(BJ)": 10.2, "rev-vdW-DF2": 11.3, "RPBE": 10.8}, "spread_in_decades": 1.1}, {"celsius": 600, "log10_per_second": {"r²SCAN+rVV10": 11.5, "HSE06-D3(BJ)": 11.3, "rev-vdW-DF2": 11.9, "RPBE": 11.6}, "spread_in_decades": 0.6}]}]}, "states": {"about": "All of these are r²SCAN+rVV10's, unless a key names another method. An atom's number is its place in the cell, and a bonded neighbour is any atom within about 1.3 times the sum of the covalent radii, which at a saddle can be a mere contact. Energies count from the surface before the step, with any arriving gas far away. An imaginary wavenumber is from DFT's curvature along a direction that the optimiser's model gave, so its size is roughly a lower limit. Stiff vibrations are the harmonic ones above 1300 cm⁻¹, of the atoms around the reacting bonds alone. A slab's gap and edges are those of the whole thin slab at its k-points, surface states and underside included, so they aren't the material's own. Where a molecule has no bound empty level, its LUMO is a state of its box. The dipole is the whole cell's, and is positive where its positive end is on top. Bader's charges are from VASP's smooth valence density, in basins that critic2 found, and in tests lay up to 0.23 e from those of our DFT code (about 6% of Si's, and 10% of H's). ", "in_order": [{"state": "the surface before the step", "is": "a minimum", "lengths_Å": {"Hf81–O85": 1.94}, "stiff_vibrations_per_cm": [3673], "bonded_neighbours_Å": {"Hf81": "F111 1.90, F112 1.95, O78 1.93, O85 1.94, O57 2.33", "O85": "Si61 1.60, Hf81 1.94"}, "bader_charges_e": {"Hf81": 2.7, "O85": -1.45}, "gap_eV": {"r²SCAN+rVV10": 6.49, "HSE06-D3(BJ)": 7.62}, "band_edges_from_the_vacuum_eV": {"r²SCAN+rVV10": {"highest_filled": -8.31, "lowest_empty": -1.82}, "HSE06-D3(BJ)": {"highest_filled": -9.23, "lowest_empty": -1.62}}, "dipole_e_Å": -0.36, "angles_deg": {"Hf81–O85–Si61": 154}}, {"state": "the arriving gas", "is": "a molecule of HCl", "lengths_Å": {"Cl114–H115": 1.28}, "stiff_vibrations_per_cm": [2979], "bonded_neighbours_Å": {"Cl114": "H115 1.28", "H115": "Cl114 1.28"}, "bader_charges_e": {"Cl114": -0.3, "H115": 0.3}, "homo_lumo_gap_eV": {"r²SCAN+rVV10": 7.79, "HSE06-D3(BJ)": 8.3}}, {"state": "the adsorbed complex", "is": "a minimum off the path, the lowest that was found with the gas whole, which may lie at another site", "energy_eV": -0.46, "lengths_Å": {"Cl114–H115": 1.31, "Cl114–Hf81": 3.03, "H115–O106": 1.99}, "stiff_vibrations_per_cm": [2614, 3636], "bonded_neighbours_Å": {"Hf81": "F111 1.91, F112 1.97, O78 1.94, O85 1.96, O57 2.35, Cl114 3.03", "O106": "H109 0.97, Si83 1.63", "Cl114": "H115 1.31, Hf81 3.03", "H115": "Cl114 1.31"}, "bader_charges_e": {"Hf81": 2.7, "O106": -1.48, "Cl114": -0.36, "H115": 0.37, "sum over the atoms from the gas": 0.01}, "gap_eV": {"r²SCAN+rVV10": 6.61, "HSE06-D3(BJ)": 7.7}, "dipole_e_Å": -0.3}, {"state": "the path's start", "is": "a minimum", "energy_eV": -0.4, "lengths_Å": {"Hf81–Cl114": 2.97, "O85–H115": 2.52, "Cl114–H115": 1.29, "Hf81–O85": 1.96}}, {"state": "the saddle", "is": "a saddle", "energy_eV": -0.27, "lengths_Å": {"Hf81–Cl114": 2.74, "O85–H115": 1.38, "Cl114–H115": 1.44, "Hf81–O85": 2.07}, "angles_deg": {"H115–Cl114–Hf81": 60, "O85–Hf81–Cl114": 67, "Cl114–H115–O85": 149, "Hf81–O85–H115": 84}, "imaginary_wavenumber_per_cm": 368, "stiff_vibrations_per_cm": [1502, 3680], "bonded_neighbours_Å": {"Hf81": "F111 1.90, F112 1.94, O78 1.93, O85 2.07, O57 2.35, Cl114 2.74", "O85": "Si61 1.62, Hf81 2.07", "Cl114": "H115 1.44, Hf81 2.74", "H115": "Cl114 1.44"}, "bader_charges_e": {"Hf81": 2.71, "O85": -1.45, "Cl114": -0.52, "H115": 0.48, "sum over the atoms from the gas": -0.04}, "gap_eV": {"r²SCAN+rVV10": 6.51, "HSE06-D3(BJ)": 7.66}, "dipole_e_Å": -0.41}, {"state": "the path's end", "is": "a minimum", "energy_eV": -0.61, "lengths_Å": {"Hf81–Cl114": 2.46, "O85–H115": 0.99, "Cl114–H115": 2.1, "Hf81–O85": 2.26}, "stiff_vibrations_per_cm": [3266, 3718], "bonded_neighbours_Å": {"Hf81": "F111 1.91, F112 1.94, O78 1.97, O85 2.26, O57 2.34, Cl114 2.46", "O85": "H115 0.99, Si61 1.67, Hf81 2.26", "Cl114": "Hf81 2.46", "H115": "O85 0.99"}, "bader_charges_e": {"Hf81": 2.69, "O85": -1.48, "Cl114": -0.67, "H115": 0.68, "sum over the atoms from the gas": 0.01}, "gap_eV": {"r²SCAN+rVV10": 6.15, "HSE06-D3(BJ)": 7.16}, "dipole_e_Å": -0.57}]}, "structures": {"about": "Positions in Å of the reacting groups and the atoms that hold them, with the vacuum along +z. The minima and saddles are r²SCAN+rVV10's. The slab is periodic in its plane, so two bonded atoms may be printed a cell apart.", "the path's start": "O57 5.36 11.33 11.54; Si61 7.42 14.18 11.85; O78 3.49 13.17 12.49; Hf81 4.93 12.46 13.57; O85 6.40 13.58 12.92; F111 4.33 13.24 15.20; F112 4.67 10.56 14.00; Cl114 7.28 11.79 15.25; H115 8.05 12.49 14.49", "the saddle": "O57 5.38 11.29 11.60; Si61 7.46 14.16 11.83; O78 3.58 13.17 12.44; Hf81 4.90 12.39 13.62; O85 6.50 13.52 12.98; F111 4.17 13.24 15.15; F112 4.47 10.53 14.02; Cl114 7.17 11.95 15.09; H115 7.18 12.90 14.01", "the path's end": "O57 5.41 11.18 11.74; Si61 7.50 14.17 11.80; O78 3.72 13.12 12.39; Hf81 4.84 12.24 13.75; O85 6.54 13.52 13.00; F111 3.90 13.20 15.11; F112 4.04 10.50 14.08; Cl114 6.78 11.68 15.14; H115 7.12 13.19 13.73"}, "run_times": ["r²SCAN+rVV10 relaxation in VASP, with the learned potential PET-MAD choosing the steps (111 atoms): 1,388 s on 16 vCPUs (AMD EPYC).", "r²SCAN+rVV10 single point in VASP, after a rough start in RPBE, 17 runs (111 to 115 atoms): 223 to 681 s each on 32 vCPUs (AMD EPYC, Intel Xeon).", "search for the lowest product with the learned potential PET-MAD and D3(BJ), 5 runs (113 to 115 atoms): 410 to 612 s each on 16 vCPUs (AMD EPYC, Intel Xeon).", "r²SCAN+rVV10 relaxation in VASP, with the learned potential PET-MAD choosing the steps, 13 runs (111 to 115 atoms): 285 to 882 s each on 32 vCPUs (AMD EPYC, Intel Xeon).", "r²SCAN+rVV10 relaxation of a molecule in VASP, with the learned potential PET-MAD choosing the steps, 2 runs (2 atoms): 57 to 112 s each on 8 vCPUs (AMD EPYC).", "r²SCAN+rVV10 single point of a molecule in VASP, after a rough start in RPBE, 2 runs (2 atoms): 91 to 94 s each on 8 vCPUs (AMD EPYC).", "relaxations with the learned potential PET-MAD and D3(BJ) (113 atoms): 554 s on 8 vCPUs (AMD EPYC).", "search for the step's paths with the learned potential PET-MAD and D3(BJ) (115 atoms): 2,614 s on 16 vCPUs (Intel Xeon).", "starts for a second search with the learned potential PET-MAD and D3(BJ) (115 atoms): 473 s on 8 vCPUs (AMD EPYC).", "searches for saddles and their ends with a learned potential, and not DFT (115 atoms): 74 s on one shared H100.", "single points on a second search's paths with the learned potential PET-MAD and D3(BJ) (115 atoms): 162 s on 4 vCPUs (AMD EPYC).", "r²SCAN+rVV10 search for saddles and their ends in VASP, with the learned potential PET-MAD choosing the steps (115 atoms): 5,327 s on 32 vCPUs (AMD EPYC).", "first guesses at the step's saddles with the learned potential PET-MAD and D3(BJ) (115 atoms): 448 s on 16 vCPUs (AMD EPYC).", "relaxations with a learned potential, and not DFT (115 atoms): 22 s on one shared H100.", "checks of the proposed structures with the learned potential PET-MAD and D3(BJ) (115 atoms): 17 s on 8 vCPUs (Intel Xeon).", "rev-vdW-DF2 single point in VASP, after a rough start in RPBE, 5 runs (113 to 115 atoms): 164 to 504 s each on 16 vCPUs (AMD EPYC).", "RPBE single point in VASP, after a rough start in RPBE, 5 runs (113 to 115 atoms): 148 to 384 s each on 16 vCPUs (AMD EPYC, Intel Xeon).", "HSE06-D3(BJ) single point in VASP, after a rough start in RPBE, 5 runs (113 to 115 atoms): 480 to 2,073 s each on 32 vCPUs (AMD EPYC, Intel Xeon).", "rev-vdW-DF2 single point of a molecule in VASP, after a rough start in RPBE (2 atoms): 48 s on 8 vCPUs (AMD EPYC).", "RPBE single point of a molecule in VASP, after a rough start in RPBE (2 atoms): 26 s on 8 vCPUs (AMD EPYC).", "HSE06-D3(BJ) single point of a molecule in VASP, after a rough start in RPBE (2 atoms): 37 s on 8 vCPUs (AMD EPYC).", "r²SCAN+rVV10 force constants by finite differences in VASP, 4 runs (113 to 115 atoms): 3,721 to 6,424 s each on 32 vCPUs (AMD EPYC, Intel Xeon).", "r²SCAN+rVV10 force constants by finite differences in VASP (2 atoms): 359 s on 8 vCPUs (AMD EPYC)."]}